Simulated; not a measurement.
{"case": "F as an interstitial at the interface of C49-TiSi₂(010) on Si₀.₅Ge₀.₅(001)", "method": "The results below are calculated by density functional theory, and not measured. Each follows the name of its functional. The learned potential PET-MAD relaxed 347 starting structures. From its lowest, the roomiest holes and displacements of the best, r²SCAN in our DFT code (PAW, 500 eV, Gaussian smearing of 0.1 eV) relaxed 40 to 0.02 eV/Å on a shifted 3×3 k-mesh, and gave the listed sites' values on 5×5. The slab has a dipole correction. Its two ends are held, at the distance that PET-MAD's relaxation or else the clean cell gave, unless r²SCAN's stress across it was over 0.3 GPa and so reset that. HSE06, also in our DFT code, ran on the whole cell at r²SCAN's structures. Its value is its difference from r²SCAN on 3×3, added to r²SCAN's. Taking that on 2×2 instead moves the energies and shifts that are given by up to 0.03 eV. For 4 of HSE06's sites our DFT code warned that a state with a gap or unpaired electrons might lie lower, which wasn't pursued. Band edges are the bulk crystal's in the same functional, placed in the cell by the potential at its atoms. For the lower density, only each region's lowest site, and any undistorted rival of a distorted one, were relaxed again by r²SCAN in a wider cell, with spin where they had it and values on 3×3. The meshes leave a change of under about 0.03 eV between the densities unresolved. A site has spin only where a moment is given. Nothing has spin–orbit coupling.", "check_against_measurements": "This method failed its check against measurements: r²SCAN missed 14 segregation and partition energies at silicides and germanides by 0.46 eV (root mean square), against 0.28 eV for guessing zero, though nearly all of those rest on one study each and about half weren't at equilibrium. Its shifts at the lowest site missed 22 measured changes in the effective barrier, mostly at unknown densities of dopant, by 0.26 eV, against 0.29 eV for guessing no change, and had the right sign for only 11 of the 15 that were 0.1 eV or more. No measurement tested the segregation energy from the semiconductor's interior, which site is lowest, the barriers themselves, or any value in HSE06 or at the lower density.", "numerical_checks": "In 24 cases at contacts, r²SCAN single points in VASP came within 0.08 eV of our DFT code's for one segregation energy each and any shift, and a finer k-mesh moved those by up to 0.04 eV. A longer search found no lower site for that energy but for a form of Se in Si that only a dense sheet can take. A slab thinner by a fifth moved four dopants' energies at one contact by up to 0.07 eV from the semiconductor's interior and 0.13 eV from the metal's.", "limits": "This is one ordered interface at 0 K, with one dopant atom in each cell. It has no steps, dislocations, vacancies, clusters or second phases, which can dominate a real sample, and nothing tests whether so much of the dopant would dissolve.", "interface": "Calculated figures here are r²SCAN's, unless another method is named. C49-TiSi₂ (space group Cmcm, with a = 3.53, b = 13.52 and c = 3.57 Å before straining) is laid with its (010) face on Si₀.₅Ge₀.₅(001), and its [1 0 1] direction along the semiconductor's [2 1 0]. The semiconductor has r²SCAN's own lattice, and the contact is strained to fit it, by −1.0% both along that direction and across it, with a shear strain of 0.5%. That leaves it under a mean compression of 2.8 GPa, which a relaxed film lacks. That stress raises a dopant's energy inside the contact by about 0.09 eV for each 5 Å³ that it adds, and does the opposite for one that shrinks the crystal. This orientation was picked because it fits a small cell, and needn't be the one in which a real film grows. The SiGe is an ordered stand-in for the random alloy, in which every atom has two Si and two Ge neighbours. The Si₀.₅Ge₀.₅ ends in a plane of 2 Si and 2 Ge, with 1 bond between those atoms. The next plane has 5 Si, and the one over it 5 Ti. The bonds from the semiconductor to the contact, up to 1.2 times the sum of the covalent radii, are 3 Ge–Si of 2.45 to 2.68 Å, 2 Si–Si of 2.37 to 2.39 Å, 2 Si–Ti of 2.64 to 2.83 Å and 2 Ge–Ti of 2.68 to 2.81 Å. The slab has 29 Å of the semiconductor under 17 Å of the contact. The contact's far face is held on the strained crystal's sites, and is bare. Hydrogen closes every bond of the semiconductor's far face. The learned potential PET-MAD searched over where each crystal ends and how the two lie, with single atoms of Ti and Si added or removed, and r²SCAN relaxed 10 of its lowest structures. The lowest of those was taken. Short anneals with that potential then found no lower arrangement of the same atoms, and in r²SCAN another is only 0.16 eV higher. The search may have missed a lower structure, and kept only abrupt ones, so any mixing or further reaction of the two crystals is left out. The structure wasn't compared with a measured one.", "definitions": "The segregation energy is that of the cell with F on the lowest site found at the interface, less that with it on the lowest found in one side's interior, both as an interstitial. It is negative where the dopant prefers the interface, which reaches from about 3.0 Å under the boundary to 4.6 Å over it. The boundary is the height at which Si₀.₅Ge₀.₅, below, meets C49-TiSi₂. The energies in sites count from that lowest site at the interface. Every cell is neutral and has one dopant, so in an interior too the dopants form a sheet. Its carriers can pass to the other side, 1 to 2 nm away, so that reference isn't a bulk crystal's at a set Fermi level. The shift is the doped cell's barrier for electrons less the clean cell's, from the electrostatic potential at the deep atoms of each side, so that it includes any band bending in the first 1 to 2 nm. The barrier for holes changes by as much the other way. A barrier lies between the Fermi level and a band edge of bulk Si₀.₅Ge₀.₅, and is negative where the Fermi level is in that band. F was also tried in place of Ge, Si or Ti, with DFT only where the potential put that near the lowest. Sites that replace different atoms are compared at the chemical potentials that the crystals Si, Ge and TiSi₂ set.", "warnings": ["Some of these results are doubtful; see the notes after them."], "dopant_density_in_1e14_per_cm2": 1.62, "segregation_energy_eV": {"from the interior of Si₀.₅Ge₀.₅": {"r2SCAN": -1.98, "HSE06": -1.82}, "from the interior of C49-TiSi₂": {"r2SCAN": -3.75, "HSE06": -3.62}}, "electron_barrier_shift_eV": {"r2SCAN": -0.03, "HSE06": -0.02}, "lowest_site_at_the_interface": {"relaxed_in": "r2SCAN", "place": "the interface", "sort": "as an interstitial", "height_over_the_boundary_A": 0.9, "neighbours": "2 Ti at 2.01 to 2.14 Å", "largest_move_of_another_atom_A": 1.7}, "partition_energy_eV": {"inside C49-TiSi₂ less inside Si₀.₅Ge₀.₅": {"r2SCAN": 1.78, "HSE06": 1.79}}, "barriers_eV": {"r2SCAN": {"clean": {"for electrons": 0.39, "for holes": 0.2}, "doped": {"for electrons": 0.36, "for holes": 0.23}}, "HSE06": {"clean": {"for electrons": 0.53, "for holes": 0.4}, "doped": {"for electrons": 0.51, "for holes": 0.42}}}, "at_a_lower_density_in_r2SCAN": {"dopant_density_in_1e14_per_cm2": 0.81, "segregation_energy_eV": {"from the interior of Si₀.₅Ge₀.₅": -1.84, "from the interior of C49-TiSi₂": -3.77}, "electron_barrier_shift_eV": 0.04, "neighbours_at_the_interface": "2 Ti at 2.00 to 2.15 Å"}, "over_all_sorts_of_site_in_r2SCAN": {"lowest_sort": {"at the interface": "in place of Si", "inside Si₀.₅Ge₀.₅": "as an interstitial", "inside C49-TiSi₂": "in place of Si"}, "segregation_energy_eV": {"from the interior of Si₀.₅Ge₀.₅": -2.18, "from the interior of C49-TiSi₂": -2.47}, "electron_barrier_shift_eV": 0.1}, "sites": [{"relaxed_in": "r2SCAN", "place": "the interior of Si₀.₅Ge₀.₅", "sort": "as an interstitial", "height_over_the_boundary_A": -13.6, "neighbours": "1 Si at 1.78 Å", "counts_as_the_interface": false, "energy_eV": {"r2SCAN": 1.98, "HSE06": 1.82}, "raises_the_upper_ends_levels_against_the_lowers_by_eV": {"r2SCAN": -0.35}}, {"relaxed_in": "r2SCAN", "place": "the interior of Si₀.₅Ge₀.₅", "sort": "as an interstitial", "height_over_the_boundary_A": -13.2, "neighbours": "1 Si at 1.78 Å", "counts_as_the_interface": false, "energy_eV": {"r2SCAN": 1.99}, "raises_the_upper_ends_levels_against_the_lowers_by_eV": {"r2SCAN": -0.38}}, {"relaxed_in": "r2SCAN", "place": "the interface", "sort": "as an interstitial", "height_over_the_boundary_A": -0.4, "neighbours": "1 Si at 1.69 Å and 1 Ti at 2.28 Å", "counts_as_the_interface": true, "energy_eV": {"r2SCAN": 0.11}, "electron_barrier_shift_eV": {"r2SCAN": 0.13}}, {"relaxed_in": "r2SCAN", "place": "the interface", "sort": "as an interstitial", "height_over_the_boundary_A": -0.4, "neighbours": "1 Si at 1.75 Å and 1 Ti at 2.39 Å", "counts_as_the_interface": true, "energy_eV": {"r2SCAN": 0.13}, "electron_barrier_shift_eV": {"r2SCAN": 0.14}}, {"relaxed_in": "r2SCAN", "place": "the interface", "sort": "as an interstitial", "height_over_the_boundary_A": 0.9, "neighbours": "2 Ti at 2.01 to 2.14 Å", "largest_move_of_another_atom_A": 1.7, "counts_as_the_interface": true, "energy_eV": {"r2SCAN": 0.0, "HSE06": 0.0}, "electron_barrier_shift_eV": {"r2SCAN": -0.03, "HSE06": -0.02}}, {"relaxed_in": "r2SCAN", "place": "the interface", "sort": "as an interstitial", "height_over_the_boundary_A": 0.9, "neighbours": "2 Ti at 2.01 to 2.14 Å", "largest_move_of_another_atom_A": 1.7, "counts_as_the_interface": true, "energy_eV": {"r2SCAN": 0.04, "HSE06": 0.06}, "electron_barrier_shift_eV": {"r2SCAN": 0.02, "HSE06": 0.05}}, {"relaxed_in": "r2SCAN", "place": "the first atomic layer of C49-TiSi₂", "sort": "in place of Si", "height_over_the_boundary_A": 1.0, "neighbours": "2 Ti at 2.10 to 2.21 Å", "replaces_atom": 112, "moved_off_that_site_A": 0.7, "counts_as_the_interface": true, "energy_eV": {"r2SCAN": -0.2, "HSE06": -0.25}, "electron_barrier_shift_eV": {"r2SCAN": 0.1, "HSE06": 0.11}}, {"relaxed_in": "r2SCAN", "place": "the first atomic layer of C49-TiSi₂", "sort": "in place of Si", "height_over_the_boundary_A": 1.0, "neighbours": "2 Ti at 2.05 to 2.30 Å", "replaces_atom": 106, "moved_off_that_site_A": 0.6, "counts_as_the_interface": true, "energy_eV": {"r2SCAN": -0.15}, "electron_barrier_shift_eV": {"r2SCAN": 0.07}}, {"relaxed_in": "r2SCAN", "place": "the interior of C49-TiSi₂", "sort": "in place of Si", "height_over_the_boundary_A": 7.8, "neighbours": "3 Ti at 2.08 to 2.28 Å", "replaces_atom": 130, "moved_off_that_site_A": 0.8, "counts_as_the_interface": false, "energy_eV": {"r2SCAN": 2.26}}, {"relaxed_in": "r2SCAN", "place": "the interior of C49-TiSi₂", "sort": "as an interstitial", "height_over_the_boundary_A": 9.2, "neighbours": "1 Si at 1.70 Å and 2 Ti at 2.08 to 2.09 Å", "counts_as_the_interface": false, "energy_eV": {"r2SCAN": 3.75, "HSE06": 3.62}}, {"relaxed_in": "r2SCAN", "place": "the interior of C49-TiSi₂", "sort": "as an interstitial", "height_over_the_boundary_A": 11.7, "neighbours": "1 Si at 1.70 Å and 2 Ti at 2.09 Å", "counts_as_the_interface": false, "energy_eV": {"r2SCAN": 3.76}}], "change_in_an_electrons_potential_energy": {"about": "In r²SCAN, with the dopant on that lowest site: the median over the other atoms in slices of 4 Å, against the deep atoms of Si₀.₅Ge₀.₅.", "height_over_the_boundary_A": [-29, -26, -22, -18, -13, -10, -6, -2, 2, 7, 10, 14, 17], "eV": [0.0, 0.0, 0.0, 0.0, 0.0, 0.0, 0.0, 0.0, 0.03, 0.03, 0.03, 0.03, 0.03]}, "structures": {"about": "Cartesian positions in Å, both relaxed in r²SCAN. The doped one has the lowest site at the interface, and began from PET-MAD's relaxed structure. Atoms count from 1.", "cell": [[5.5488, 5.5488, 0.0], [-5.5488, 5.5488, 0.0], [0.0, 0.0, 61.5649]], "boundary_z": 37.86, "held_atoms": [1, 2, 3, 5, 17, 18, 19, 21, 33, 34, 35, 36, 37, 38, 39, 40, 141, 143, 144, 149, 151, 152, 157, 159, 160, 165, 167, 168, 173, 175, 176], "clean": ["Si -1.582 3.877 7.877", "Ge 1.146 6.705 7.832", "Si -0.002 8.294 9.186", "Si -1.340 6.912 10.558", "Ge -2.709 5.556 9.133", "Ge -4.159 4.162 10.533", "Si -0.030 11.051 11.935", "Si -1.361 9.669 13.323", "Ge -2.748 8.291 11.929", "Ge 1.350 1.354 13.316", "Si -0.029 2.739 14.712", "Si 4.187 6.904 16.099", "Ge 2.804 5.519 14.704", "Ge 1.355 4.133 16.095", "Si -0.030 5.520 17.485", "Ge -2.745 2.747 17.486", "Si -1.583 9.426 7.876", "Ge 1.146 1.156 7.832", "Si -0.001 2.745 9.186", "Si -1.340 1.363 10.557", "Ge 2.839 5.557 9.132", "Ge 1.390 4.162 10.533", "Si -0.029 5.502 11.935", "Si -1.361 4.120 13.323", "Ge 2.800 8.291 11.928", "Ge 1.351 6.903 13.316", "Si -0.029 8.288 14.711", "Si -1.362 6.904 16.097", "Ge -2.745 5.518 14.704", "Ge 1.355 9.681 16.096", "Si -0.030 11.068 17.487", "Ge -2.745 8.295 17.484", "H -2.648 2.873 7.648", "H -1.130 4.266 6.517", "H 0.110 5.599 7.601", "H 1.552 7.171 6.435", "H -2.649 8.422 7.647", "H -1.129 9.815 6.517", "H -5.438 5.599 7.603", "H 1.552 1.621 6.434", "Si -1.361 4.136 18.875", "Ge 1.353 6.910 18.874", "Si -0.031 8.298 20.265", "Si -1.362 6.913 21.655", "Ge -2.745 5.525 20.263", "Ge 1.354 9.689 21.651", "Si 5.518 5.531 23.037", "Si -1.360 9.697 24.429", "Ge -2.746 8.302 23.046", "Ge 1.349 1.367 24.432", "Si -0.033 2.757 25.822", "Si -1.364 1.373 27.217", "Ge 2.805 5.535 25.821", "Ge 1.354 4.148 27.205", "Si -0.034 5.550 28.578", "Ge -2.742 2.758 28.618", "Si -1.362 9.683 18.875", "Ge 1.354 1.362 18.874", "Si -0.029 2.751 20.263", "Si -1.362 1.365 21.648", "Ge 2.802 5.523 20.263", "Ge 1.354 4.139 21.656", "Si -0.031 5.529 23.046", "Si -1.365 4.140 24.431", "Ge -2.745 2.753 23.038", "Ge 1.356 6.920 24.431", "Si -0.026 8.314 25.817", "Si -1.363 6.923 27.187", "Ge -2.753 5.525 25.819", "Ge 1.352 9.695 27.227", "Si 5.511 5.539 28.615", "Ge -2.743 8.301 28.581", "Si -1.349 4.174 29.978", "Ge 1.338 6.918 29.994", "Si -0.038 8.316 31.386", "Si -1.367 6.929 32.778", "Ge -2.742 5.541 31.379", "Ge 1.355 9.706 32.771", "Si -0.046 0.081 34.066", "Si 4.239 4.278 35.501", "Ge -2.695 8.297 34.242", "Ge 1.319 1.363 35.595", "Si 0.000 2.793 37.016", "Ge 2.780 5.544 36.977", "Si -1.378 9.682 29.986", "Ge 1.362 1.386 29.989", "Si -0.005 2.806 31.364", "Si -1.366 1.388 32.647", "Ge 2.767 5.500 31.374", "Ge 1.348 4.147 32.866", "Si -0.097 5.554 34.225", "Si -1.397 4.051 35.541", "Ge 2.817 8.243 34.088", "Ge 1.342 6.957 35.579", "Si 0.414 8.819 36.805", "Ge -3.251 5.007 36.818", "Ti 1.372 9.676 39.329", "Ti -0.823 8.578 43.480", "Si 1.387 9.680 44.101", "Si -0.865 8.562 38.808", "Si 0.834 8.005 41.447", "Si -0.272 10.240 41.442", "Ti -3.046 7.458 39.523", "Ti 0.282 0.792 43.486", "Si -3.049 7.454 44.080", "Si 0.173 0.846 38.847", "Si -3.610 5.803 41.442", "Si 0.833 2.465 41.477", "Ti -0.785 3.019 39.524", "Ti 2.491 7.469 43.488", "Si -0.835 3.016 44.086", "Si 2.590 7.430 38.870", "Si 4.160 6.902 41.475", "Si -2.504 3.566 41.447", "Ti 3.556 5.240 39.526", "Ti 1.388 4.129 43.513", "Si 3.609 5.245 44.085", "Si 1.386 4.123 38.400", "Si 3.037 3.569 41.476", "Si 1.943 5.793 41.482", "Ti 0.274 6.353 39.535", "Ti -1.952 5.231 43.478", "Si 0.273 6.354 44.080", "Si -1.919 5.229 38.910", "Si -0.261 4.691 41.480", "Si -1.388 6.906 41.473", "Ti -3.608 5.793 46.298", "Si -0.280 10.235 45.687", "Ti 3.052 3.575 46.294", "Si 0.834 2.462 45.677", "Ti -0.277 4.685 46.294", "Si -2.495 3.575 45.687", "Ti 4.161 6.905 46.295", "Si 1.940 5.799 45.677", "Ti 0.832 8.016 46.297", "Si -1.388 6.904 45.679", "Ti -0.278 10.235 50.282", "Si -3.607 5.796 50.946", "Si 1.387 9.679 48.298", "Si 0.278 0.801 48.299", "Ti -3.052 7.461 53.073", "Si 0.277 0.802 52.583", "Si -3.607 5.796 55.065", "Si 0.832 2.467 55.065", "Ti 0.832 2.466 50.280", "Si 3.051 3.576 50.946", "Si -3.052 7.460 48.296", "Si 1.387 4.131 48.296", "Ti 3.606 5.241 53.073", "Si 1.387 4.131 52.585", "Si 3.051 3.577 55.065", "Si 1.942 5.796 55.065", "Ti -2.498 3.576 50.282", "Si -0.278 4.686 50.946", "Si -0.832 3.021 48.296", "Si -1.941 5.240 48.298", "Ti 0.277 6.351 53.073", "Si -1.943 5.241 52.583", "Si -0.278 4.686 55.065", "Si -1.388 6.906 55.065", "Ti 1.942 5.795 50.280", "Si 4.161 6.905 50.946", "Si 3.606 5.241 48.296", "Si 2.496 7.460 48.298", "Ti -0.833 3.022 53.073", "Si 2.496 7.461 52.583", "Si 4.161 6.906 55.065", "Si -2.498 3.576 55.065", "Ti -1.388 6.905 50.281", "Si 0.832 8.015 50.946", "Si 0.277 6.350 48.295", "Si -0.834 8.570 48.298", "Ti 1.387 9.680 53.073", "Si -0.833 8.570 52.583", "Si 0.832 8.016 55.065", "Si -0.278 10.235 55.065"], "doped": ["Si -1.582 3.877 7.674", "Ge 1.146 6.705 7.629", "Si -0.002 8.294 8.983", "Si -1.346 6.917 10.353", "Ge -2.709 5.556 8.930", "Ge -4.165 4.168 10.327", "Si -0.037 11.058 11.728", "Si -1.373 9.680 13.115", "Ge -2.756 8.298 11.722", "Ge 1.339 1.366 13.108", "Si -0.043 2.752 14.502", "Si 4.169 6.921 15.887", "Ge 2.791 5.531 14.494", "Ge 1.338 4.150 15.883", "Si -0.049 5.538 17.273", "Ge -2.764 2.765 17.273", "Si -1.583 9.426 7.674", "Ge 1.146 1.156 7.629", "Si -0.001 2.745 8.983", "Si -1.346 1.368 10.353", "Ge 2.839 5.557 8.929", "Ge 1.384 4.168 10.327", "Si -0.037 5.509 11.729", "Si -1.373 4.131 13.115", "Ge 2.793 8.297 11.722", "Ge 1.339 6.914 13.108", "Si -0.042 8.301 14.502", "Si -1.380 6.921 15.886", "Ge -2.758 5.531 14.494", "Ge 1.338 9.699 15.884", "Si -0.049 11.087 17.274", "Ge -2.765 8.314 17.272", "H -2.648 2.873 7.445", "H -1.130 4.266 6.314", "H 0.110 5.599 7.398", "H 1.552 7.171 6.232", "H -2.649 8.422 7.444", "H -1.129 9.815 6.314", "H -5.438 5.599 7.400", "H 1.552 1.621 6.232", "Si -1.385 4.158 18.660", "Ge 1.329 6.933 18.660", "Si -0.056 8.323 20.048", "Si -1.392 6.942 21.435", "Ge -2.771 5.549 20.046", "Ge 1.324 9.718 21.434", "Si 5.487 5.561 22.819", "Si -1.396 9.730 24.207", "Ge -2.777 8.332 22.825", "Ge 1.316 1.402 24.211", "Si -0.069 2.796 25.597", "Si -1.406 1.414 26.982", "Ge 2.765 5.568 25.595", "Ge 1.311 4.189 26.983", "Si -0.075 5.592 28.358", "Ge -2.783 2.794 28.384", "Si -1.386 9.706 18.660", "Ge 1.330 1.385 18.660", "Si -0.055 2.776 20.048", "Si -1.392 1.394 21.432", "Ge 2.777 5.548 20.047", "Ge 1.323 4.169 21.438", "Si -0.064 5.560 22.825", "Si -1.401 4.177 24.210", "Ge -2.777 2.784 22.820", "Ge 1.318 6.955 24.210", "Si -0.065 8.350 25.596", "Si -1.406 6.965 26.970", "Ge -2.790 5.562 25.600", "Ge 1.309 9.735 27.004", "Si 5.463 5.587 28.383", "Ge -2.790 8.345 28.363", "Si -1.401 4.214 29.746", "Ge 1.301 6.962 29.770", "Si -0.078 8.377 31.141", "Si -1.420 6.984 32.495", "Ge -2.802 5.576 31.138", "Ge 1.301 9.754 32.553", "Si -0.091 0.139 33.855", "Si 4.183 4.279 35.223", "Ge -2.749 8.307 33.977", "Ge 1.300 1.397 35.389", "Si 0.015 2.999 36.662", "Ge 2.665 5.482 36.640", "Si -1.426 9.740 29.757", "Ge 1.304 1.432 29.765", "Si -0.065 2.854 31.144", "Si -1.421 1.446 32.448", "Ge 2.723 5.549 31.164", "Ge 1.287 4.194 32.642", "Si -0.166 5.644 33.962", "Si -1.495 4.196 35.291", "Ge 2.753 8.296 33.893", "Ge 1.230 7.031 35.364", "Si 0.281 8.879 36.614", "Ge -3.317 5.044 36.714", "Ti 1.351 9.524 39.453", "Ti -0.823 8.561 43.509", "Si 1.396 9.664 44.099", "Si -0.969 8.607 38.610", "Si 0.822 7.990 41.529", "Si -0.266 10.211 41.466", "Ti -3.029 7.421 39.535", "Ti 0.289 0.783 43.485", "Si -3.043 7.444 44.086", "Si 0.310 0.706 39.041", "Si -3.595 5.761 41.469", "Si 0.864 2.462 41.498", "Ti -0.655 3.073 39.501", "Ti 2.511 7.448 43.502", "Si -0.816 3.007 44.090", "Si 4.051 7.099 37.718", "Si 4.188 6.902 41.449", "Si -2.485 3.532 41.427", "Ti 3.622 5.243 39.470", "Ti 1.410 4.130 43.495", "Si 3.622 5.235 44.091", "Si 1.412 4.121 38.354", "Si 3.065 3.575 41.451", "Si 1.953 5.798 41.444", "Ti 0.207 6.404 39.514", "Ti -1.937 5.215 43.492", "Si 0.282 6.337 44.094", "Si -1.968 5.167 38.794", "Si -0.258 4.691 41.479", "Si -1.396 6.895 41.497", "Ti -3.599 5.787 46.300", "Si -0.269 10.226 45.692", "Ti 3.060 3.568 46.301", "Si 0.843 2.456 45.686", "Ti -0.270 4.675 46.300", "Si -2.485 3.565 45.687", "Ti 4.170 6.896 46.302", "Si 1.952 5.787 45.685", "Ti 0.841 8.005 46.302", "Si -1.381 6.896 45.687", "Ti -0.273 10.231 50.285", "Si -3.604 5.793 50.948", "Si 1.392 9.673 48.301", "Si 0.283 0.794 48.302", "Ti -3.052 7.461 53.073", "Si 0.278 0.802 52.585", "Si -3.607 5.796 55.065", "Si 0.832 2.467 55.065", "Ti 0.835 2.463 50.284", "Si 3.054 3.573 50.948", "Si -3.046 7.453 48.301", "Si 1.393 4.125 48.302", "Ti 3.606 5.241 53.073", "Si 1.388 4.131 52.586", "Si 3.051 3.577 55.065", "Si 1.942 5.796 55.065", "Ti -2.493 3.573 50.284", "Si -0.275 4.683 50.948", "Si -0.826 3.015 48.299", "Si -1.935 5.234 48.302", "Ti 0.277 6.351 53.073", "Si -1.941 5.240 52.586", "Si -0.278 4.686 55.065", "Si -1.388 6.906 55.065", "Ti 1.945 5.792 50.284", "Si 4.164 6.902 50.947", "Si 3.612 5.235 48.300", "Si 2.502 7.453 48.303", "Ti -0.833 3.022 53.073", "Si 2.498 7.460 52.584", "Si 4.161 6.906 55.065", "Si -2.498 3.576 55.065", "Ti -1.384 6.902 50.283", "Si 0.834 8.012 50.947", "Si 0.284 6.344 48.299", "Si -0.827 8.563 48.303", "Ti 1.387 9.680 53.073", "Si -0.831 8.570 52.585", "Si 0.832 8.016 55.065", "Si -0.278 10.235 55.065", "F 1.624 7.556 38.671"]}, "notes_on_the_results": {"warnings": ["At the interface r²SCAN puts F 0.20 eV lower in place of Si, so the main values aren't those of its lowest site.", "Inside C49-TiSi₂, r²SCAN puts F 1.49 eV lower in place of Si, so the main value from there isn't counted from its lowest site."]}, "run_times": ["r²SCAN relaxation in our DFT code, 50 runs (176 to 177 atoms): 299 to 1,404 s each on 16 vCPUs (AMD EPYC, Intel Xeon).", "search of the dopant's sites with the learned potential PET-MAD (176 atoms): 1,034 s on 16 vCPUs (AMD EPYC).", "r²SCAN single point in our DFT code, 28 runs (2 to 177 atoms): 5 to 686 s each on 16 vCPUs (AMD EPYC).", "r²SCAN relaxation in our DFT code, 7 runs (177 to 353 atoms): 294 to 1,371 s each on 32 vCPUs (AMD EPYC).", "HSE06 single point in our DFT code, 6 runs (176 to 177 atoms): 272 to 703 s each on 60 vCPUs (AMD EPYC, Intel Xeon).", "HSE06 single point in our DFT code, 6 runs (176 to 177 atoms): 143 to 191 s each on 32 vCPUs (AMD EPYC).", "HSE06 single point in our DFT code (2 atoms): 6 s on 16 vCPUs (AMD EPYC).", "r²SCAN single point in our DFT code, 4 runs (352 to 353 atoms): 255 to 612 s each on 32 vCPUs (AMD EPYC).", "r²SCAN band edges of a bulk crystal in our DFT code, 2 runs (4 atoms): 8 to 9 s each on 16 vCPUs (AMD EPYC).", "HSE06 band edges of a bulk crystal in our DFT code (4 atoms): 20 s on 16 vCPUs (AMD EPYC)."]}